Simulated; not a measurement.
{"formula": "Li6CuB4O10", "space_group": "P1", "property": "surface energy and band edges", "of": {"face": "(1 2 1)", "terminations": ["Li, with Li at 0.10 Å and 2 Li at 0.22 Å beneath it as cut", "Li, with Li at 0.14 Å and CuB3O6 at 0.54 Å beneath it as cut"]}, "method": {"name": "r²SCAN on a slab", "program": "dft"}, "notes": ["The cut breaks 8.7 Li–O (1.92 to 2.22 Å) bonds per nm², besides 2.9 Cu–O (2.70 to 2.73 Å) contacts, for the two new faces together.", "The slab's two sides differ, so its energy and stress are their means, and any pair of numbers is in the order of the terminations.", "The slab is bare and stoichiometric. A learned potential (PET-OMat) chose its cut.", "The remaining notes are on the crystal's structure and ground state.", "A real form can lie above another if it is made at high pressure or temperature. DFT can also misrank two forms, as r²SCAN puts rutile above anatase, and hcp Co above bcc.", "r²SCAN can choose the wrong magnetic order, or give one to a crystal that really has none."], "caution": "Some of these results are doubtful; see the notes after them.", "structure": {"cell": {"a": 4.689, "b": 6.274, "c": 7.202, "alpha": 80.88, "beta": 71.39, "gamma": 76.6}, "sites": [["Li", "1a", 0, 0, 0], ["Li", "1a", 0.0281, 0.5998, 0.1906], ["Li", "1a", 0.0776, 0.4661, 0.904], ["Li", "1a", 0.5846, 0.2615, 0.8425], ["Li", "1a", 0.6532, 0.7758, 0.7819], ["Li", "1a", 0.8766, 0.4643, 0.5646], ["Cu", "1a", 0.8843, 0.9554, 0.4025], ["B", "1a", 0.2666, 0.1688, 0.6193], ["B", "1a", 0.353, 0.6477, 0.5507], ["B", "1a", 0.4153, 0.239, 0.2398], ["B", "1a", 0.5209, 0.7458, 0.178], ["O", "1a", 0.0229, 0.2285, 0.7775], ["O", "1a", 0.0476, 0.7188, 0.5718], ["O", "1a", 0.2108, 0.2489, 0.436], ["O", "1a", 0.2314, 0.8384, 0.1726], ["O", "1a", 0.3036, 0.3464, 0.0934], ["O", "1a", 0.4602, 0.5532, 0.7036], ["O", "1a", 0.5425, 0.0529, 0.6357], ["O", "1a", 0.5765, 0.6592, 0.3631], ["O", "1a", 0.7059, 0.128, 0.2134], ["O", "1a", 0.7723, 0.7213, 0.019]], "relaxed_in": "r²SCAN", "starting_structure": "a measured one from the Crystallography Open Database", "slab": {"atoms": 126, "thickness_A": 17.0, "surface_cell": {"a": 7.23, "b": 10.0, "gamma": 108.3}}}, "values": {"mean_surface_energy_J_per_m2": null, "ionisation_energy_eV": null, "electron_affinity_eV": null}, "ground_state": {"method": "r²SCAN", "program": "dft", "energy_above_hull_meV_per_atom": 43, "magnetic_order": "ferromagnetic", "kind_of_order_is_decided_in_this_method": false}, "notes_on_the_results": {"notes": ["As cut, the slab has an electric field inside, from a polar cut or from charge that passes between its sides, and it wasn't relaxed. Another termination of this face needn't have one. Such a field tilts a slab's levels, and makes its energy depend on its thickness. So its figures are unreliable, and none is given as a value.", "The remaining notes are on the crystal's structure and ground state.", "The crystal's relaxation moved far from the starting structure.", "Another structure of this formula, one from the Materials Project in space group P-1, lies 32 meV per atom below the crystal.", "The magnetic order is undecided, since the lowest states are too close to rank with confidence.", "Without a U, the gap in r²SCAN of a compound with moments on an open d shell can be several times too narrow."], "on_the_method": {"known_error": "None applies, since it gives no value."}}, "run_times": {"this_property": ["The learned potential PET-OMat, first guess at the structure, which DFT may not use (21 atoms): 20 s on 4 vCPUs (AMD EPYC).", "The learned potential PET-OMat, screening and relaxations of candidate slabs, 4 runs: from 2.9 min (at most 96 atoms, 1 face) to 13 min (at most 96 atoms, 14 faces) on 16 vCPUs (AMD EPYC), summing to 31 min.", "r²SCAN single point, 12 runs (spin-polarised): from 12 s (21 atoms, 54 k-points) to 19 min (126 atoms, 48 k-points, cell with vacuum) on 16 vCPUs, summing to 47 min.", "r²SCAN single point with band energies (21 atoms, 45 k-points, bands at 1 k-point, spin-polarised): 5 s on 16 vCPUs (AMD EPYC).", "HSE06 single point with band energies (21 atoms, 45 k-points, bands at 7 k-points, spin-polarised): 83 s on 16 vCPUs (Intel Xeon).", "Together these used 21 vCPU-hours.", "These runs were for 4 cuts of its faces together."]}}